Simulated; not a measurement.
{"formula": "RbGdZnSe3", "space_group": "Cmcm", "property": "orbital make-up of the electronic states", "method": {"name": "r²SCAN+rVV10, with Löwdin's projections of the states", "program": "our DFT code", "known_error": "In our tests on 61 crystals, our DFT code and VASP agreed within 0.05 eV on a centre and 1 point on a share nine times in ten, but another choice of orbitals often changes a share by 10 to 60% of itself, and typically moves a centre by 0.1 eV, or by 0.3 for an early metal's d and 0.7 for a metal's p."}, "notes": ["Our DFT code projects the states on free atoms' orbitals, made orthogonal by Löwdin's method, and our own script averages over energy, so counts and shares are approximate.", "A shell's centre is the mean energy of the middle 80% of its filled states, over all its element's atoms, and its marks are the means around their 10% and 90% points. Its count includes its share of the bonds, so a formally empty shell has one too.", "In our tests against measurement (in arXiv:1505.05245 and arXiv:2007.11150), r²SCAN put the d states of Zn and Cd 1.6 to 3.2 eV too high.", "r²SCAN puts Gd's filled 4f states about 3 eV too high, and its empty ones too low.", "Energies are from the valence-band top, and states are counted down to −12 eV, or −17 for Rb 4p, Gd 5d, Zn 3d and Se 4p. A shell may have gaps between its marks, so its centre is a mean and needn't be a level. Weight in a distant band can pull a mark far out, and the centre too.", "The shares of the highest filled and the lowest empty state are means over any states that are degenerate with them. Those within 0.3 eV can differ, since a flatter band nearby can outweigh that state.", "The rest of the states lies in shells that aren't named, such as most elements' outer s, or in no orbital, as between the atoms. At the lowest empty state it is so large that the named shells are a poor description. Most metals' empty p shells aren't projected on, so their neighbours' counts and shares take in part of that weight.", "The d shell of Gd is wide enough to take in part of the neighbours' states, so its weight in the filled states can be too high.", "These states are calculated without spin–orbit coupling, which would split Gd 4f, Rb 4p and Se 4p.", "The remaining notes are on the crystal's structure and ground state.", "The gap in r²SCAN+rVV10 is typically 20 to 30% too narrow, by our tests.", "r²SCAN+rVV10 can choose the wrong magnetic order, or give one to a crystal that really has none."], "values": {"filled_shells": {"Rb 4p": {"electrons_per_atom": 6.0, "centre_eV": -10.36, "lower_mark_eV": -10.5, "upper_mark_eV": -10.3}, "Gd 5d": {"electrons_per_atom": 1.9, "centre_eV": null, "lower_mark_eV": null, "upper_mark_eV": -1.1}, "Gd 4f": {"electrons_per_atom": 7.1, "centre_eV": -4.34, "lower_mark_eV": -4.4, "upper_mark_eV": -4.3}, "Zn 3d": {"electrons_per_atom": 10.0, "centre_eV": -6.4, "lower_mark_eV": -6.5, "upper_mark_eV": -6.3}, "Se 4p": {"electrons_per_atom": 4.9, "centre_eV": -1.71, "lower_mark_eV": -3.7, "upper_mark_eV": -0.5}}, "shares_within_0.3_eV_of_the_valence_band_top_percent": {"Se 4p": 92, "Gd 4f": 3, "Gd 5d": 1, "Zn 3d": 1, "the rest": 2}, "shares_within_0.3_eV_of_the_conduction_band_bottom_percent": {"Gd 4f": 91, "Gd 5d": 4, "Se 4p": 1, "the rest": 3}, "shares_of_the_highest_filled_state_percent": {"Se 4p": 93, "Gd 4f": 4, "Zn 3d": 2, "the rest": 1}, "shares_of_the_lowest_empty_state_percent": {"Gd 5d": 35, "Se 4p": 10, "the rest": 54}}, "structure": {"cell": {"a": 4.148, "b": 14.98, "c": 10.975}, "sites": [["Rb", "4c", 0, 0.2567, 0.25], ["Gd", "4a", 0, 0, 0], ["Zn", "4c", 0, 0.5398, 0.25], ["Se", "4c", 0, 0.9399, 0.25], ["Se", "8f", 0, 0.3741, 0.5629]], "relaxed_in": "r²SCAN+rVV10", "starting_structure": "a calculated one, made by putting other elements into a structure from the Materials Project or the Crystallography Open Database and relaxing it with the learned potential PET-OMat"}, "ground_state": {"method": "r²SCAN+rVV10", "program": "our DFT code", "energy_above_hull_meV_per_atom": 0, "magnetic_order": "antiferromagnetic"}, "notes_on_the_results": {"notes": ["Part of Gd 5d lies far down, among the s bands, which pull its lower mark down to −11.5 eV, and can pull its centre too, which comes out at −3.08 eV, so neither is given as a value.", "The highest energy at which Rb 4p holds most of the states is −10.20 eV, and the next band begins 3.65 eV above that."]}, "run_times": {"this_property": ["Our DFT code, r²SCAN+rVV10 single point with density of states (24 atoms, 48 k-points, 280-point k-mesh for the density of states, spin-polarised): 1.7 min on 16 vCPUs (AMD EPYC)."]}}